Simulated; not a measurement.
{"formula": "K6TiF12", "space_group": "R-3", "property": "band gap", "method": {"name": "HSE06, without phonons or spin–orbit coupling", "program": "dft", "known_error": "In our tests HSE06 and r²SCAN disagreed on which magnets are half-metals, as on Co₂MnSi and Co₂FeSi, and we have no test of one spin's gap against measurement."}, "notes": ["HSE06 exaggerates a metal's splitting of the spins, and can make a half-metal of one that really has no such gap, or no moments.", "The calculation keeps the crystal's symmetry, so it could miss a gap that needs orbitals or charges to order, or atoms to pair.", "The remaining notes are on the crystal's structure and ground state.", "r²SCAN can give a metal moments that are too large, or that the real one lacks, and can choose the wrong order."], "caution": "The crystal's structure or ground state is in some doubt; see the notes after the results.", "values": {"band_gap_eV": 0.0, "gap_of_one_spin_eV": 6.73, "sizes_of_the_largest_moments_within_atomic_spheres_μB": {"F": 0.34}}, "structure": {"cell": {"a": 10.896, "c": 10.353}, "sites": [["K", "18f", 0.069, 0.4771, 0.3199], ["Ti", "3a", 0, 0, 0], ["F", "18f", 0.0438, 0.1596, 0.8982], ["F", "18f", 0.0731, 0.2536, 0.3991]], "relaxed_in": "r²SCAN", "starting_structure": "a calculated one from the Alexandria database"}, "ground_state": {"method": "r²SCAN", "program": "dft", "energy_above_hull_meV_per_atom": 62, "band_gap_eV": 0.0, "magnetic_order": "ferromagnetic", "kind_of_order_is_decided_in_this_method": false}, "notes_on_the_results": {"notes": ["It is a half-metal in HSE06: the majority spin has a gap of 6.73 eV, with the Fermi level about 2.8 eV above the gap's lower edge.", "In r²SCAN it is a half-metal too.", "The remaining notes are on the crystal's structure and ground state.", "The magnetic order is undecided, since the lowest states are too close to rank with confidence.", "The ground state's Fermi level lies less than 0.1 eV above a gap of about 1.1 eV, with 1 electron between them for every 19 atoms, and less than 0.1 eV below a gap of about 3.4 eV, with 2 holes between them for every 19 atoms. The crystal's carriers and moments are those of holes in its anions' p bands. A functional without exact exchange spreads such holes too far, and so can a hybrid on the same symmetric structure. A real crystal would probably trap them, on single anions or in bonds between two, and not be a magnetic metal."]}, "run_times": {"this_property": ["HSE06 single point with band energies (19 atoms, 54 k-points, bands at 7 k-points, spin-polarised): 2.7 min on 16 vCPUs (Intel Xeon).", "PBEsol+U single point (19 atoms, 2×2×2 k-mesh, spin-polarised): 11 s on 4 vCPUs (Intel Xeon).", "HSE06 single point (19 atoms, 54 k-points, spin-polarised): 50 s on 16 vCPUs (Intel Xeon).", "Together these used 57 vCPU-minutes."]}}